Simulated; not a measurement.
{"formula": "Ag2AuSb", "space_group": "P4/mmm", "property": "electric field gradients and quadrupole couplings", "method": {"name": "r²SCAN", "program": "dft", "known_error": "These runs use's own PAW data, which differ from the ground state's."}, "notes": ["The gradients are for atoms at rest. Vzz is the tensor's principal value of largest size. A coupling is the size of eQVzz/h, for the isotope's tabulated quadrupole moment Q (Stone, IAEA, INDC(NDS)-0833, 2021).", "Spin–orbit coupling is left out, which can move the gradients at and beside Au and Sb. In our tests it moved some heavy elements' by next to nothing, and Bi's in Bi₂Se₃ by over half."], "caution": "Some of these results are doubtful; see the notes after them.", "values": {"sites": {"Ag": {"Vzz_1e21_V_per_m2": 1.55, "asymmetry": 0.75}, "Au": {"Vzz_1e21_V_per_m2": -1.28, "asymmetry": 0.0, "Vzz_axis": "along c", "isotope": "197Au", "quadrupole_coupling_size_MHz": 16.9, "highest_NQR_line_MHz": 8.44}, "Sb": {"Vzz_1e21_V_per_m2": -7.26, "asymmetry": 0.0, "isotope": "121Sb", "quadrupole_coupling_size_MHz": 95.3, "highest_NQR_line_MHz": 28.6}}}, "structure": {"cell": {"a": 4.209, "c": 4.361}, "sites": [["Ag", "2e", 0, 0.5, 0.5], ["Au", "1a", 0, 0, 0], ["Sb", "1c", 0.5, 0.5, 0]], "relaxed_in": "r²SCAN", "starting_structure": "a calculated one from the Alexandria database"}, "ground_state": {"method": "r²SCAN", "program": "dft", "energy_above_hull_meV_per_atom": 94, "magnetic_order": "none"}, "notes_on_the_results": {"notes": ["By Löwdin's projections in the DFT code, Au's d orbitals hold 9.75 electrons, and dxy + dx²−y² − (dxz + dyz)/2 − dz² is −0.04, with z along the axis of Vzz. These counts move charge from anions to cations, so they compare only between sites with like neighbours, and to about 0.03 electron. A positive imbalance makes Vzz more positive, but uneven p orbitals, which aren't counted, often outweigh it.", "The gradient at Au is less sure than the known error says. Those of linear gold(I) were 11 to 38% too small, and those of square-planar gold(III) up to 1.9 mm/s off, most of all where the measured one is near zero.", "At Ag and Sb, a coarser mesh of k-points may change the gradient by up to a quarter, or by 0.04 × 10²¹ V/m² where it is small."]}, "run_times": {"this_property": ["r²SCAN single point with electric field gradients (4 atoms, 12,996 k-points): 93 s on 4 vCPUs (Intel Xeon).", "r²SCAN single point with electric field gradients on a coarser k-mesh as a check (4 atoms, 5,096 k-points): 54 s on 4 vCPUs (Intel Xeon).", "r²SCAN single point (4 atoms, 2,662 k-points): 27 s on 4 vCPUs (AMD EPYC).", "Together these used 12 vCPU-minutes."]}}